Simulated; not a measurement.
{"formula": "Cs2GeS4", "space_group": "C2/m", "property": "lattice thermal conductivity", "of": {"temperature_K": 300}, "method": {"name": "the phonons' Boltzmann equation with three-phonon, four-phonon and isotope scattering, and wave-like tunnelling between branches, on forces from r²SCAN+rVV10", "program": "The DFT code, phono3py 4.13 and FourPhonon 1.3, with our own scripts for the force constants", "known_error": "In our test of r²SCAN near 300 K on 7 crystals with such strongly damped phonons, it was typically a factor of 1.4 from the measured value, and mostly too low."}, "notes": ["The conductivity is a mean over directions, for the perfect lattice as it is at 0 K, whether or not that survives to this temperature.", "The force constants were fitted to the forces in 100 randomly displaced supercells, with Born charges found by perturbation theory with r²SCAN.", "The strongest bonds set the cubic forces' share, which says little of a loosely held atom.", "The carriers' medians are weighted by the heat that each mode carries, and that of the free path needn't be the product of the other two. These medians follow whichever modes still carry the heat, so more scattering can raise them.", "Branches are counted from the lowest at each wavevector.", "The phonons' mesh has 630 wavevectors, and a listed mode's share of the heat is that of all its equivalent wavevectors together. The modes nearest Γ also stand for the longer waves that the mesh misses, so their shares, and those of the lowest frequencies, depend on the mesh.", "Tunnelling between branches is in the conductivity, and is left out of the shares of the heat and of the medians.", "An element's sites are numbered in the order in which the structure lists them.", "Wavevectors q are in the reciprocal axes of the conventional cell.", "The remaining notes are on the crystal's structure and ground state.", "The gap in r²SCAN+rVV10 is typically 20 to 30% too narrow, by our tests."], "caution": "Some of these results are doubtful; see the notes after them.", "structure": {"cell": {"a": 14.688, "b": 7.335, "c": 9.768, "beta": 122.42}, "sites": [["Cs", "4i", 0.0841, 0, 0.3493], ["Cs", "4i", 0.336, 0, 0.2122], ["Ge", "4i", 0.3427, 0, 0.7968], ["S", "4i", 0.1858, 0, 0.765], ["S", "4i", 0.3744, 0, 0.6067], ["S", "8j", 0.0795, 0.2559, 0.0306]], "relaxed_in": "r²SCAN+rVV10", "starting_structure": "a measured one from the Crystallography Open Database"}, "values": {"conductivity_W_per_m_K": 0.72, "conductivity_by_axis_W_per_m_K": {"a": 0.74, "b": 0.78, "c": 0.63}, "principal_conductivities_W_per_m_K": [0.62, 0.77, 0.78], "isotopically_pure_conductivity_W_per_m_K": 0.73, "conductivity_in_100_nm_grains_W_per_m_K": 0.58, "conductivity_by_axis_within_one_100_nm_grain_W_per_m_K": {"a": 0.59, "b": 0.64, "c": 0.48}, "frequency_below_which_heat_is_carried_in_100_nm_grains_cm-1": {"50%": 29, "90%": 62}, "percent_of_heat_by_the_lowest_three_branches_in_100_nm_grains": 79, "lattice_thermal_diffusivity_mm2_per_s": 0.6, "isochoric_heat_capacity_MJ_per_m3_K": 1.2, "heat_carriers": {"median_free_path_nm": 17, "median_speed_km_per_s": 1.6, "median_lifetime_ps": 9.5, "percent_of_heat_capacity_that_carries_half_the_heat": 0.88}, "frequency_below_which_heat_is_carried_cm-1": {"50%": 24, "90%": 51}, "percent_of_heat_by_frequency_cm-1": {"0 to 10": 9, "10 to 20": 28, "20 to 30": 24, "30 to 40": 22, "40 to 50": 7, "50 to 60": 2, "60 to 70": 2, "70 to 80": 1, "80 to 90": 1, "over 90": 4}, "percent_of_heat_by_branch": {"1": 33, "2": 27, "3": 23, "4": 3, "5": 2, "6": 1, "7 to 42": 10}, "modes_that_carry_the_most_heat": [{"branch": 3, "at": "q = (1/5, 1/9, −1/7)", "equivalent_wavevectors": 4, "frequency_cm-1": 20, "speed_km_per_s": 2.6, "lifetime_ps": 23, "percent_of_heat": 2.3}, {"branch": 3, "at": "q = (1/5, 0, −1/7)", "equivalent_wavevectors": 2, "frequency_cm-1": 16, "speed_km_per_s": 2.9, "lifetime_ps": 31, "percent_of_heat": 2.2}, {"branch": 2, "at": "q = (0, 1/9, 0)", "equivalent_wavevectors": 2, "frequency_cm-1": 7, "speed_km_per_s": 1.4, "lifetime_ps": 120, "percent_of_heat": 2.0}, {"branch": 1, "at": "q = (1/5, 1/9, 0)", "equivalent_wavevectors": 4, "frequency_cm-1": 11, "speed_km_per_s": 1.6, "lifetime_ps": 47, "percent_of_heat": 1.8}, {"branch": 1, "at": "q = (1/5, 0, −1/7)", "equivalent_wavevectors": 2, "frequency_cm-1": 7, "speed_km_per_s": 1.4, "lifetime_ps": 120, "percent_of_heat": 1.8}, {"branch": 3, "at": "q = (1/5, 0, 0)", "equivalent_wavevectors": 2, "frequency_cm-1": 19, "speed_km_per_s": 3.4, "lifetime_ps": 18, "percent_of_heat": 1.7}, {"branch": 3, "at": "q = (0, 1/9, 1/7)", "equivalent_wavevectors": 4, "frequency_cm-1": 21, "speed_km_per_s": 2.7, "lifetime_ps": 17, "percent_of_heat": 1.7}, {"branch": 1, "at": "q = (0, 0, 1/7)", "equivalent_wavevectors": 2, "frequency_cm-1": 7, "speed_km_per_s": 1.2, "lifetime_ps": 130, "percent_of_heat": 1.7}], "heat_capacity_weighted_anharmonic_linewidth_percent_of_frequency": 4.3, "cubic_forces_at_classical_thermal_displacements_percent_of_harmonic": 22, "four_phonon_percent_of_heat_carrying_phonons_scattering": 11, "tunnelling_percent_of_conductivity": 13}, "ground_state": {"method": "r²SCAN+rVV10", "program": "dft", "energy_above_hull_meV_per_atom": 0, "magnetic_order": "none"}, "notes_on_the_results": {"notes": ["The direction of the lowest principal value lies 7° from c.", "The conductivity would be 12% higher without four-phonon scattering, and unchanged in the relaxation-time approximation.", "Our own correction for the longest sound waves, which phono3py's mesh samples poorly, gives 12% of the conductivity.", "The grains' walls are taken to scatter every phonon. The conductivity in grains includes 0.09 W/(m K) of tunnelling, which was calculated again with the walls' scattering added to the modes' widths. The values by axis within one grain include tunnelling.", "Tunnelling isn't calculated again for the mean values without four-phonon scattering and with one isotope of each element, but is held at 0.09 W/(m K).", "By the fitted force constants, the lowest optical mode at Γ is 39 cm⁻¹, moving the atoms mostly along b, with 57% of its kinetic energy on Cs (34% on Cs1 and 23% on Cs2), 27% on S (10% on S3) and 16% on Ge; and the lowest mode of the waves that double the cell, at q = (0, 0, 1/2), is 19 cm⁻¹, moving the atoms mostly along b, with 56% of its kinetic energy on Cs (33% on Cs2 and 23% on Cs1), 28% on S (15% on S3) and 16% on Ge. Under 40 cm⁻¹ the fit can be off by tens of cm⁻¹, and can hide a weak instability. A mode can be low because its atoms are heavy, so these shares needn't show which atom is held most loosely.", "At 300 K its phonons are strongly damped. Heat then also shifts their frequencies, which is left out, and can change the value by a third or more.", "A separate calculation of its harmonic spectrum, by frozen waves, found no imaginary mode at its own wavevectors.", "The remaining notes are on the crystal's structure and ground state.", "Learned potentials relaxed some other structures of this formula and put them higher, and DFT didn't calculate them, so one may still be lower."]}, "run_times": {"this_property": ["Drawing of randomly displaced supercells: 2 s on 4 vCPUs (AMD EPYC).", "r²SCAN+rVV10 single point, 104 runs: from 5 s (42 atoms, 4 k-points) to 33 s (70 atoms, 2×2×2 k-mesh) on 16 vCPUs (AMD EPYC), summing to 25 min.", "r²SCAN DFPT permittivity and Born charges with their ground state (14 atoms, 36 k-points, further k-points of its own for the field's response): 20 s on 16 vCPUs (AMD EPYC).", "phono3py and FourPhonon, phonon Boltzmann transport with three-phonon scattering and randomly sampled four-phonon processes, after a fit of force constants to given forces (14 atoms, 630 three-phonon q-points): 5.5 min on 16 vCPUs (AMD EPYC).", "Together these used 8.3 vCPU-hours."]}}